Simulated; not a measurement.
{"formula": "AlP", "space_group": "F-43m", "property": "a structure, formation energy and energy above competing phases from up to four learned potentials", "method": {"name": "a look by learned potentials, starting from the crystal as relaxed in r²SCAN", "program": "UPET 0.3.1; MACE 0.3.16; ASE 3.30", "run_in": "the learned potential PET-MAD", "as_run": ["Learned potentials relaxed the crystal again, with its symmetry kept, so the structure and all values here come from their relaxations and not from DFT's. They give no moments and no gap. This is PET-MAD's structure."], "in_general": "Up to four learned potentials, and not DFT, relax the crystal, its elements and its likeliest competing phases: PET-MAD 1.6 and PET-OMATPES, which learned r²SCAN, and PET-OMat and MACE-MPA-0, which learned PBE. The first that suits it gives the values. None has dispersion or tells magnetic orders apart. For nine in ten dense, nonmagnetic crystals, volume was within 1% of r²SCAN's, and energy above competing phases within 25 meV per atom. ASE relaxes each structure, and our own scripts compare their energies. A gas is taken as a solid, with a fixed correction to r²SCAN's gas in the potentials that learned that functional."}, "notes": ["potential | learned from | space group | volume (Å³ per atom) | formation energy (eV per atom) | height above the lowest mixture (meV per atom) | height above the formula's lowest other listed structure (meV per atom)", "Fixed settings of the potentials' relaxations of a crystal and its competing phases, unless a run says otherwise: BFGS moves the atoms and the cell together, in steps of up to 0.15 Å, until the forces are under 0.003 eV/Å or ten energies in a row lie within 0.04 meV per atom. It stops after 300 steps, or fewer in a cell of over 20 atoms, and has then settled only if its energy moved by under 2 meV per atom in the last fifth of those steps."], "caution": "Some of these results are doubtful; see the notes after them.", "values": {"volume_in_a_learned_potential_at_its_own_relaxed_structure_in_Å³_per_atom": 20.52, "formation_energy_in_a_learned_potential_at_its_own_relaxed_structures_in_eV_per_atom": -0.736, "energy_above_competing_phases_in_a_learned_potential_at_its_own_relaxed_structures_in_meV_per_atom": -562}, "structure": {"cell": {"a": 5.479}, "sites": [["Al", "4a", 0, 0, 0], ["P", "4c", 0.25, 0.25, 0.25]], "relaxed_in": "r²SCAN", "starting_structure": "a measured one from the Crystallography Open Database"}, "notes_on_the_results": {"notes": ["Learned potentials relaxed the crystal again, with its symmetry kept, so the structure and all values here come from their relaxations and not from DFT's. They give no moments and no gap. This is PET-MAD's structure.", "Relaxed AlP: space group F-43m, 2 atoms in the primitive cell, 20.52 Å³ per atom, 2.34 g/cm³", "{\"group\": \"F-43m\", \"cell\": {\"a\": 5.476}, \"sites\": [[\"Al\", \"4a\", 0, 0, 0], [\"P\", \"4c\", 0.25, 0.25, 0.25]]}", "Neighbours: Al has 4 P at 2.37 Å [AlP₄ tetrahedron]. P has 4 Al at 2.37 Å. The shortest Al–Al distance is 3.87 Å.", "PET-MAD | r²SCAN | F-43m | 20.52 | −0.736 | −562 | −5", "PET-OMATPES | r²SCAN | F-43m | 20.49 | −0.745 | −592 | −4", "PET-OMat | PBE | F-43m | 20.89 | −0.628 | −480 | −3", "MACE-MPA-0 | PBE | F-43m | 20.68 | −0.634 | −546 | −7", "Each potential's energies are on its own scale. It relaxed the elements too, and the listed phases that were likeliest to compete: one compound of another formula and one other structure of this formula. In PET-MAD the energy above these competing phases is −562 meV per atom, which is the height above the mixture.", "In each potential, the lowest mixture is 67% AlP₃ (structure by analogy, space group R-3m) and 33% elemental Al (space group Fm-3m), by atoms. In each potential, the formula's lowest other listed structure is AlP (from the Materials Project, space group P6_3mc).", "The two that learned PBE differ by over 40 meV per atom in a height, although their atoms are arranged alike, so at least one of them is far off here.", "Relaxing the crystal took 2 steps in PET-MAD, 2 steps in PET-OMATPES (from PET-MAD's result), 2 steps in PET-OMat and 2 steps in MACE-MPA-0."]}, "run_times": {"this_calculation": ["The learned potentials MACE-MPA-0, PET-MAD, PET-OMat and PET-OMATPES, relaxation in each, 7 runs: from 11 s (2 atoms) to 25 s (8 atoms) on 4 vCPUs, summing to 2.1 min."]}}